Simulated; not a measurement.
{"formula": "Na3Sb3O6(AsO4)2", "space_group": "P2_1/c", "property": "refractive index and optical absorption", "method": {"name": "r²SCAN by independent particles, moved to HSE06's gap, without excitons, local fields, phonons or spin–orbit coupling", "program": "dft", "known_error": "In our tests on 54 crystals with direct gaps over 1.2 eV, it missed the refractive index measured below the gap by 3% on average, while Abbe numbers were about a quarter too high, and absorption near the edge was often only half the measured."}, "notes": ["If p, d or f levels of Sb form a band edge, spin–orbit coupling mixes them, which can brighten a weak or forbidden transition, though not one that parity forbids, and can shrink the spread between polarisations.", "The onsets share the error of HSE06's gap. In our tests on 31 oxides and halides of Zn, Cd, Ga, In, Ge, Sn or Sb, HSE06's gap was nearly always narrower than the measured one, by 0.55 eV on average.", "The remaining notes are on the crystal's structure and ground state.", "The gap in r²SCAN is typically 20 to 30% too narrow, by our tests."], "structure": {"cell": {"a": 6.469, "b": 7.284, "c": 12.533, "beta": 107.37}, "sites": [["Na", "2a", 0, 0, 0], ["Na", "4e", 0.4613, 0.2117, 0.0671], ["Sb", "2c", 0, 0, 0.5], ["Sb", "4e", 0.0232, 0.2408, 0.253], ["As", "4e", 0.416, 0.7348, 0.161], ["O", "4e", 0.0335, 0.7028, 0.9053], ["O", "4e", 0.0661, 0.006, 0.8022], ["O", "4e", 0.1016, 0.1884, 0.4155], ["O", "4e", 0.2945, 0.7259, 0.762], ["O", "4e", 0.3171, 0.5322, 0.0938], ["O", "4e", 0.3301, 0.1893, 0.2557], ["O", "4e", 0.3895, 0.5968, 0.571]], "relaxed_in": "r²SCAN", "starting_structure": "a calculated one from the Materials Project"}, "values": {"refractive_index_at_long_wavelengths": 1.77, "electronic_permittivity": 3.12, "refractive_index_at_589_nm": 1.8, "refractive_index_at_589_nm_by_polarisation": {"along a": 1.78, "along b": 1.8, "perpendicular to the ab plane": 1.81}, "birefringence_at_long_wavelengths": 0.032, "birefringence_at_589_nm": 0.033, "abbe_number": 38, "onset_of_direct_absorption_at_1_per_μm_eV": 4.26, "onset_above_band_gap_eV": 0.64, "onset_of_direct_absorption_at_10_per_μm_eV": 5.15, "direct_absorption_at_589_nm_per_μm": 0, "efficiency_of_an_ideal_solar_cell_0.5_μm_thick_by_direct_absorption_percent": 0.0}, "ground_state": {"method": "r²SCAN", "program": "dft", "energy_above_hull_meV_per_atom": 0, "magnetic_order": "none"}, "notes_on_the_results": {"notes": ["Every transition is moved up by 1.11 eV, which makes the least direct gap 3.84 eV, as in HSE06. The band gap in HSE06 is 3.62 eV, and without phonons nothing is absorbed between the two.", "The transition across r²SCAN's least direct gap, at Γ, is forbidden or nearly so: its Kane energy 2|p|²/m is under 0.01 eV. The first transition at that point whose mean Kane energy is 1 eV or more lies 0.82 eV higher.", "Direct absorption that is under 1 per μm, but can still matter in a thick piece, begins at the least direct gap of 3.84 eV.", "Some polarisation reaches 1 per μm at 4.12 eV, and at 4.36 eV all of them do, a spread of 0.24 eV. The first polarisation lies at 43° from a and the last at 27° from c, 88° apart.", "Up to 11 eV, the mean ε₂, smoothed by 0.1 eV, has a peak of 2.2 at 8.8 eV."]}, "run_times": {"this_property": ["HSE06 single point with band energies (44 atoms, 24 k-points, bands at 5 k-points): 48 s on 32 vCPUs (Intel Xeon).", "r²SCAN single point with independent-particle optics (44 atoms, 36 k-points, 18-point k-mesh for the optics, 310 bands, k·p interpolation between the k-points): 56 s on 16 vCPUs (Intel Xeon).", "r²SCAN single point with independent-particle optics (44 atoms, 36 k-points, 1 k-point for the optics, 67 empty bands): 41 s on 16 vCPUs (Intel Xeon).", "Together these used 51 vCPU-minutes."]}}